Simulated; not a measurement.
{"formula": "Cs4As2O7", "space_group": "C2", "property": "relaxed structure and formation energy", "method": {"name": "r²SCAN", "program": "dft", "known_error": "On oxides and halides in our tests, it missed measured formation enthalpies by 0.07 eV per atom and volumes by 1% on average. Its competing phases and elements may have used any of our builds. Put on one zero, their energies agreed within 0.13 meV per atom in nine of ten, but about one magnetic run in fifty ended in another state."}, "notes": ["A learned potential took the relaxation's first steps, and DFT finished it. No distortion of lower symmetry was looked for, except any that an order of spins or orbitals brings, so the crystal may be unstable against one.", "The hull is built from a list of measured and predicted phases of these elements, in the same method. Most of those were relaxed by a learned potential and then loosely by DFT, which in a few left the potential's cell as it was.", "A label such as Cs1 counts that element's sites, in the structure's order.", "The formation energy is relative to bcc Cs, black As (not its usual form) and O₂ molecules.", "The gap in r²SCAN is typically 20 to 30% too narrow, by our tests."], "caution": "Some of these results are doubtful; see the notes after them.", "values": {"formation_energy_eV_per_atom": -1.807, "energy_above_hull_meV_per_atom": 0, "cohesive_energy_eV_per_atom": 3.99, "band_gap_eV": 4.39, "gap_is_direct": true, "least_direct_gap_eV": 4.39, "density_g_per_cm3": 4.64, "volume_Å3_per_atom": 21.85, "magnetic_order": "none", "dimensions_of_bonding": 3, "is_polar": true, "nearest_neighbours_Å": {"As–O": 1.67, "Cs–O": 2.92}, "neighbours": {"Cs1": "7 O at 3.04 to 3.21 Å [1 more O at 3.86 Å]", "Cs2": "6 O (2 at 2.92, 2 at 3.04 and 2 at 3.38 Å) [CsO₆ octahedron, uneven bonds, angles 82 to 104°]", "Cs3": "9 O at 3.12 to 3.48 Å [1 more O at 4.00 Å]", "As": "4 O (1 at 1.67, 2 at 1.68 and 1 at 1.80 Å) [AsO₄ tetrahedron, angles 100 to 115°]", "O1": "2 As at 1.80 Å (156° apart) and 3 Cs (1 at 3.04 and 2 at 3.36 Å)", "O2 and O3": "1 As at 1.68 Å and 5 Cs at 2.92 to 3.48 Å", "O4": "1 As at 1.67 Å and 4 Cs (1 at 3.08, 1 at 3.21 and 2 at 3.38 Å)"}, "shortest_distances_of_other_pairs_Å": {"Cs–As": 3.58, "Cs–Cs": 3.71}, "lowest_mixture_of_other_formulas": [{"formula": "Cs5As3O10", "space_group": "P2_12_12_1", "share_of_atoms": 0.692, "formation_energy_eV_per_atom": -1.785, "structure_is_by_analogy": true}, {"formula": "Cs3AsO4", "space_group": "Pnma", "share_of_atoms": 0.308, "formation_energy_eV_per_atom": -1.858, "structure_is_from": "the Materials Project"}], "energy_above_that_mixture_meV_per_atom": 0}, "structure": {"cell": {"a": 10.954, "b": 6.898, "c": 7.782, "beta": 104.93}, "sites": [["Cs", "2a", 0, 0, 0], ["Cs", "2b", 0, 0.9925, 0.5], ["Cs", "4c", 0.1751, 0.4811, 0.7048], ["As", "4c", 0.1258, 0.4958, 0.1943], ["O", "2a", 0, 0.4411, 0], ["O", "4c", 0.081, 0.6921, 0.2893], ["O", "4c", 0.1239, 0.2951, 0.3152], ["O", "4c", 0.2419, 0.0291, 0.8702]], "relaxed_in": "r²SCAN", "before_relaxation": {"source": "a guess, made by putting other elements into another crystal's structure, and relaxing or resizing it with learned potentials", "space_group": "C2", "cell": {"a": 10.998, "b": 6.845, "c": 7.78, "beta": 104.62}, "sites": [["Cs", "2a", 0, 0, 0], ["Cs", "2b", 0, 0.9957, 0.5], ["Cs", "4c", 0.1762, 0.4845, 0.7037], ["As", "4c", 0.1251, 0.4976, 0.1942], ["O", "2a", 0, 0.4418, 0], ["O", "4c", 0.0797, 0.6947, 0.29], ["O", "4c", 0.1228, 0.295, 0.3149], ["O", "4c", 0.2432, 0.0314, 0.8713]]}}, "notes_on_the_results": {"notes": ["Through its 4 O, As shares a corner with 1 As (As–O–As 156°). That count leaves out Cs.", "Another structure of this formula, one built by analogy with a form of Na₄As₂O₇, in space group C2/c, lies 5 meV per atom above the crystal, which counts as a tie, and its volume is about 7% larger.", "The relaxed crystal is itself among the listed phases, one built by analogy with a form of K₄V₂O₇.", "No moments survive from a start with parallel spins.", "The band gap is direct, at Γ."]}, "run_times": {"relaxation_and_ground_state": ["The learned potential PET-MAD, first guess at the structure, which DFT may not use (13 atoms): 13 s on 4 vCPUs (Intel Xeon).", "r²SCAN single point, 2 runs (13 atoms): 33 s (36 k-points, spin-polarised) and 42 s (144 k-points) on 4 vCPUs (Intel Xeon).", "r²SCAN relaxation (13 atoms, 36 k-points, 5 steps): 6 s on 16 vCPUs (AMD EPYC).", "r²SCAN single point with band energies (13 atoms, 36 k-points, bands at 77 k-points): 8 s on 16 vCPUs (Intel Xeon).", "r²SCAN single point with band energies (13 atoms, 36 k-points, bands at 5 k-points): 19 s on 4 vCPUs (Intel Xeon).", "Together these used 11 vCPU-minutes."]}}